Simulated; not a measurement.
{"formula": "Fe2CoSnC", "space_group": "Cmmm", "property": "magnetic ground state among collinear orders", "method": {"name": "r²SCAN", "program": "dft", "known_error": "On metals of V to Ni other than oxides and halides in our tests, it told rightly whether a magnet has a net moment or is an antiferromagnet in 82 of 96, made strong magnets' net moments 14% too large on average, and gave moments to 13 of 22 that have no magnetic order. Its competing phases and elements may have used any of our builds. Put on one zero, their energies agreed within 0.13 meV per atom in nine of ten, but about one magnetic run in fifty ended in another state."}, "notes": ["The moments are spins alone, and a site's is that within a sphere whose radius is about 0.4 of its atom's shortest bond.", "The values with spin–orbit coupling rest on a further run, with no atom moved and the spins started along c. All the others leave it out.", "r²SCAN puts the magnetic metals Cr, Fe and Co too low in energy beside many of their compounds, so one that has been made can seem unstable, most of all where that element is among its competing phases. r²SCAN puts grey tin, the reference for Sn, about 0.1 eV per atom too far below white tin, the metal (against the real difference in Mehl et al., arXiv:2010.07168). So a metal's formation energy can be about 0.1 eV too high for each Sn atom, as our fit to measured intermetallics also finds, with a wide scatter. That changes its energy above the hull only where elemental Sn is a competing phase.", "Plain r²SCAN's moments in the antiferromagnetic metals that we tested were about right where the measured ones are large, but 1 to 2 μB too high where those are about 2 μB or less. Plain r²SCAN also gives moments, small or large, to many metals that have no magnetic order."], "caution": "Some of these results are doubtful; see the notes after them.", "values": {"magnetic_order": "antiferromagnetic", "kind_of_order_is_decided_in_this_method": true, "net_moment_μB_per_formula_unit": 0.0, "site_moments_μB": {"Fe": [2.29, -2.29]}, "with_spin_orbit": {"sizes_of_spin_moments_μB": {"Fe": 2.3}}, "without_it_on_the_same_k_points": {"sizes_of_spin_moments_μB": {"Fe": 2.3}}, "list_of_orders": [{"order": "the ground state's order (spins opposed in half of the Fe–Fe pairs at 2.73 Å and all at 3.91 Å)", "energy_meV_per_magnetic_atom": -50}, {"order": "spins opposed in half of the Fe–Fe pairs at 2.73 Å and none at 3.91 Å", "energy_meV_per_magnetic_atom": -9.7}, {"order": "parallel spins (0.7 μB on Co)", "energy_meV_per_magnetic_atom": 0}, {"order": "spins opposed in all of the Fe–Fe pairs at 2.73 Å, half of the Co–Fe pairs at 2.75 Å and none of the Fe–Fe pairs at 3.91 Å (0.9 μB on Co)", "energy_meV_per_magnetic_atom": 21}]}, "structure": {"cell": {"a": 5.32, "b": 5.695, "c": 3.89}, "sites": [["Fe", "4e", 0.25, 0.25, 0], ["Co", "2c", 0.5, 0, 0.5], ["Sn", "2d", 0, 0, 0.5], ["C", "2b", 0.5, 0, 0]], "relaxed_in": "r²SCAN", "starting_structure": "a calculated one from the Alexandria database"}, "ground_state": {"method": "r²SCAN", "program": "dft", "energy_above_hull_meV_per_atom": 265}, "notes_on_the_results": {"notes": ["By their coarse meshes of k-points, the list's energies can be several meV off.", "The crystal's relaxation began in space group P4/mmm with 5 atoms in the primitive cell, and didn't keep that symmetry.", "Spins are parallel out to 2.66 Å, and opposed in all of the Fe–Fe pairs at 2.85 Å and in all at 3.89 Å.", "This is the lowest state found from 15 collinear starts. The list's distances and energies, per Fe, are from rougher runs with fewer k-points, on the structure relaxed from parallel spins. With the two compared states relaxed and with the full k-points, this state lies 81 meV per Fe below parallel spins. The list leaves out further states, from +29 up."]}}